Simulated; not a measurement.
{"case": "Sn in place of Si at the interface of C54-TiSi₂(111) on Si(001)", "method": "The results below are calculated by density functional theory, and not measured. Each follows the name of its functional. The learned potential PET-MAD relaxed 299 starting structures. From its lowest, r²SCAN in our DFT code (PAW, 500 eV, Gaussian smearing of 0.1 eV) relaxed 20 to 0.02 eV/Å on a shifted 3×2 k-mesh, and gave the listed sites' values on 6×4. The slab has a dipole correction. Its two ends are held, at the distance that PET-MAD's relaxation or else the clean cell gave, unless r²SCAN's stress across it was over 0.3 GPa and so reset that. HSE06, also in our DFT code, ran on the whole cell at r²SCAN's structures. Its value is its difference from r²SCAN on 3×2, added to r²SCAN's. Taking that on 2×1 instead moves the energies and shifts that are given by up to 0.03 eV. For 5 of HSE06's sites our DFT code warned that a state with a gap or unpaired electrons might lie lower, which wasn't pursued. Band edges are the bulk crystal's in the same functional, placed in the cell by the potential at its atoms. For the lower density, only each region's lowest site, and any undistorted rival of a distorted one, were relaxed again by r²SCAN in a wider cell, with spin where they had it and values on 3×3. The meshes leave a change of under about 0.03 eV between the densities unresolved. A site has spin only where a moment is given. Nothing has spin–orbit coupling.", "check_against_measurements": "This method failed its check against measurements: r²SCAN missed 14 segregation and partition energies at silicides and germanides by 0.46 eV (root mean square), against 0.28 eV for guessing zero, though nearly all of those rest on one study each and about half weren't at equilibrium. Its shifts at the lowest site missed 22 measured changes in the effective barrier, mostly at unknown densities of dopant, by 0.26 eV, against 0.29 eV for guessing no change, and had the right sign for only 11 of the 15 that were 0.1 eV or more. No measurement tested the segregation energy from the semiconductor's interior, which site is lowest, the barriers themselves, or any value in HSE06 or at the lower density.", "numerical_checks": "In 24 cases at contacts, r²SCAN single points in VASP came within 0.08 eV of our DFT code's for one segregation energy each and any shift, and a finer k-mesh moved those by up to 0.04 eV. A longer search found no lower site for that energy but for a form of Se in Si that only a dense sheet can take. A slab thinner by a fifth moved four dopants' energies at one contact by up to 0.07 eV from the semiconductor's interior and 0.13 eV from the metal's.", "limits": "This is one ordered interface at 0 K, with one dopant atom in each cell. It has no steps, dislocations, vacancies, clusters or second phases, which can dominate a real sample, and nothing tests whether so much of the dopant would dissolve.", "interface": "Calculated figures here are r²SCAN's, unless another method is named. C54-TiSi₂ (space group Fddd, with a = 8.23, b = 4.78 and c = 8.52 Å before straining) is laid with its (111) face on Si(001), and its [1 0 −1] direction along the semiconductor's [1 1 0]. The semiconductor has r²SCAN's own lattice, and the contact is strained to fit it, by −2.5% along that direction and +1.2% across it, with a shear strain of 1.3%. That leaves it under a mean compression of 1.7 GPa, which a relaxed film lacks. That stress raises a dopant's energy inside the contact by about 0.05 eV for each 5 Å³ that it adds, and does the opposite for one that shrinks the crystal. This orientation was picked because it fits a small cell, and needn't be the one in which a real film grows. The Si ends in a plane of 6 Si, with 2 bonds between those atoms. The next plane has 1 Si, and the one over it 4 Ti and 3 Si. At the interface, 1 Si lies off the contact's own sites, and is counted with it. The bonds from the semiconductor to the contact, up to 1.2 times the sum of the covalent radii, are 19 Si–Ti of 2.52 to 3.12 Å and 5 Si–Si of 2.36 to 2.57 Å. The slab has 30 Å of the semiconductor under 16 Å of the contact. The contact's far face is held on the strained crystal's sites, and is bare. Hydrogen closes every bond of the semiconductor's far face. The learned potential PET-MAD searched over where each crystal ends and how the two lie, with single atoms of Ti and Si added or removed, and r²SCAN relaxed 10 of its lowest structures. The lowest of those was taken. Short anneals with that potential then found no lower arrangement of the same atoms. The search may have missed a lower structure, and kept only abrupt ones, so any mixing or further reaction of the two crystals is left out. The structure wasn't compared with a measured one.", "definitions": "The segregation energy is that of the cell with Sn on the lowest site found at the interface, less that with it on the lowest found in one side's interior, both in place of Si. It is negative where the dopant prefers the interface, which reaches from about 4.0 Å under the boundary to 3.9 Å over it. The boundary is the height at which Si, below, meets C54-TiSi₂. The energies in sites count from that lowest site at the interface. Every cell is neutral and has one dopant, so in an interior too the dopants form a sheet. Its carriers can pass to the other side, 1 to 2 nm away, so that reference isn't a bulk crystal's at a set Fermi level. The shift is the doped cell's barrier for electrons less the clean cell's, from the electrostatic potential at the deep atoms of each side, so that it includes any band bending in the first 1 to 2 nm. The barrier for holes changes by as much the other way. A barrier lies between the Fermi level and a band edge of bulk Si, and is negative where the Fermi level is in that band. Sn was also tried in place of Ti or as an interstitial, with DFT only where the potential put that near the lowest. Sites that replace different atoms are compared at the chemical potentials that the crystals Si and TiSi₂ set.", "dopant_density_in_1e14_per_cm2": 1.12, "segregation_energy_eV": {"from the interior of Si": {"r2SCAN": -0.46, "HSE06": -0.48}, "from the interior of C54-TiSi₂": {"r2SCAN": -1.25, "HSE06": -1.3}}, "electron_barrier_shift_eV": {"r2SCAN": -0.01, "HSE06": -0.01}, "lowest_site_at_the_interface": {"relaxed_in": "r2SCAN", "place": "the second atomic layer of Si", "sort": "in place of Si", "height_over_the_boundary_A": -1.7, "neighbours": "5 Si at 2.58 to 3.30 Å and 2 Ti at 3.52 to 3.64 Å", "replaces_atom": 129}, "partition_energy_eV": {"inside C54-TiSi₂ less inside Si": {"r2SCAN": 0.79, "HSE06": 0.81}}, "barriers_eV": {"r2SCAN": {"clean": {"for electrons": 0.34, "for holes": 0.44}, "doped": {"for electrons": 0.33, "for holes": 0.45}}, "HSE06": {"clean": {"for electrons": 0.49, "for holes": 0.66}, "doped": {"for electrons": 0.48, "for holes": 0.67}}}, "at_a_lower_density_in_r2SCAN": {"dopant_density_in_1e14_per_cm2": 0.56, "segregation_energy_eV": {"from the interior of Si": -0.45, "from the interior of C54-TiSi₂": -1.28}, "electron_barrier_shift_eV": -0.01, "neighbours_at_the_interface": "5 Si at 2.59 to 3.28 Å and 2 Ti at 3.47 to 3.60 Å"}, "sites": [{"relaxed_in": "r2SCAN", "place": "the interior of Si", "sort": "in place of Si", "height_over_the_boundary_A": -14.2, "neighbours": "4 Si at 2.52 to 2.53 Å", "replaces_atom": 87, "counts_as_the_interface": false, "energy_eV": {"r2SCAN": 0.46, "HSE06": 0.48}}, {"relaxed_in": "r2SCAN", "place": "the seventh atomic layer of Si", "sort": "in place of Si", "height_over_the_boundary_A": -8.7, "neighbours": "4 Si at 2.53 to 2.54 Å", "replaces_atom": 80, "counts_as_the_interface": false, "energy_eV": {"r2SCAN": 0.44}}, {"relaxed_in": "r2SCAN", "place": "the third atomic layer of Si", "sort": "in place of Si", "height_over_the_boundary_A": -3.2, "neighbours": "4 Si at 2.54 to 2.58 Å", "replaces_atom": 136, "counts_as_the_interface": true, "energy_eV": {"r2SCAN": 0.24, "HSE06": 0.26}, "electron_barrier_shift_eV": {"r2SCAN": -0.01, "HSE06": -0.02}}, {"relaxed_in": "r2SCAN", "place": "the second atomic layer of Si", "sort": "in place of Si", "height_over_the_boundary_A": -1.9, "neighbours": "5 Si at 2.54 to 2.95 Å and 1 Ti at 3.09 Å", "replaces_atom": 133, "counts_as_the_interface": true, "energy_eV": {"r2SCAN": 0.14}, "electron_barrier_shift_eV": {"r2SCAN": -0.02}}, {"relaxed_in": "r2SCAN", "place": "the second atomic layer of Si", "sort": "in place of Si", "height_over_the_boundary_A": -1.9, "neighbours": "4 Si at 2.54 to 2.74 Å and 1 Ti at 2.86 Å", "replaces_atom": 141, "counts_as_the_interface": true, "energy_eV": {"r2SCAN": 0.12, "HSE06": 0.19}, "electron_barrier_shift_eV": {"r2SCAN": -0.02, "HSE06": -0.02}}, {"relaxed_in": "r2SCAN", "place": "the second atomic layer of Si", "sort": "in place of Si", "height_over_the_boundary_A": -1.7, "neighbours": "5 Si at 2.58 to 3.30 Å and 2 Ti at 3.52 to 3.64 Å", "replaces_atom": 129, "counts_as_the_interface": true, "energy_eV": {"r2SCAN": 0.0, "HSE06": 0.0}, "electron_barrier_shift_eV": {"r2SCAN": -0.01, "HSE06": -0.01}}, {"relaxed_in": "r2SCAN", "place": "the first atomic layer of Si", "sort": "in place of Si", "height_over_the_boundary_A": -0.6, "neighbours": "4 Si at 2.56 to 2.97 Å and 3 Ti at 2.78 to 3.02 Å", "replaces_atom": 150, "counts_as_the_interface": true, "energy_eV": {"r2SCAN": 0.19}, "electron_barrier_shift_eV": {"r2SCAN": -0.04}}, {"relaxed_in": "r2SCAN", "place": "the interior of C54-TiSi₂", "sort": "in place of Si", "height_over_the_boundary_A": 6.8, "neighbours": "5 Ti at 2.64 to 2.86 Å and 4 Si at 2.64 to 2.85 Å", "replaces_atom": 191, "counts_as_the_interface": false, "energy_eV": {"r2SCAN": 1.25, "HSE06": 1.3}}, {"relaxed_in": "r2SCAN", "place": "the interior of C54-TiSi₂", "sort": "in place of Si", "height_over_the_boundary_A": 8.1, "neighbours": "5 Ti at 2.62 to 2.85 Å and 3 Si at 2.65 to 2.82 Å", "replaces_atom": 244, "counts_as_the_interface": false, "energy_eV": {"r2SCAN": 1.29}}], "change_in_an_electrons_potential_energy": {"about": "In r²SCAN, with the dopant on that lowest site: the median over the other atoms in slices of 4 Å, against the deep atoms of Si.", "height_over_the_boundary_A": [-30, -26, -22, -18, -14, -10, -6, -2, 2, 6, 10, 14], "eV": [0.0, 0.0, 0.0, 0.0, 0.0, 0.0, 0.0, 0.02, 0.01, 0.01, 0.01, 0.01]}, "structures": {"about": "Cartesian positions in Å, both relaxed in r²SCAN. The doped one has the lowest site at the interface, and began from PET-MAD's relaxed structure. Atoms count from 1.", "cell": [[7.6993, 0.0, 0.0], [0.0, 11.5489, 0.0], [0.0, 0.0, 60.6625]], "boundary_z": 38.3, "held_atoms": [1, 2, 9, 10, 17, 18, 25, 26, 33, 34, 41, 42, 49, 50, 51, 52, 53, 54, 55, 56, 57, 58, 59, 60, 203, 204, 205, 206, 219, 220, 221, 222, 235, 236, 237, 238, 251, 252, 253, 254], "clean": ["Si 1.613 9.619 7.873", "Si 1.961 11.544 9.159", "Si 3.881 7.694 10.517", "Si 3.844 9.618 11.877", "Si 5.769 5.768 13.237", "Si 5.772 7.693 14.598", "Si 7.697 3.843 15.958", "Si 7.697 5.767 17.319", "Si 1.613 1.920 7.873", "Si 1.961 3.844 9.159", "Si 3.881 11.543 10.518", "Si 3.844 1.919 11.877", "Si 5.769 9.618 13.237", "Si 5.772 11.542 14.598", "Si 7.697 7.692 15.958", "Si 7.697 9.617 17.319", "Si 1.613 5.769 7.873", "Si 1.961 7.694 9.159", "Si 3.881 3.844 10.517", "Si 3.844 5.769 11.877", "Si 5.769 1.918 13.237", "Si 5.772 3.843 14.597", "Si 7.697 11.542 15.958", "Si 7.697 1.918 17.319", "Si 5.462 9.619 7.874", "Si 5.810 11.544 9.159", "Si 0.032 7.694 10.517", "Si 7.694 9.618 11.877", "Si 1.920 5.768 13.237", "Si 1.922 7.693 14.597", "Si 3.847 3.843 15.957", "Si 3.847 5.767 17.319", "Si 5.462 1.920 7.873", "Si 5.811 3.844 9.159", "Si 0.032 11.543 10.517", "Si 7.694 1.919 11.877", "Si 1.920 9.618 13.237", "Si 1.922 11.542 14.597", "Si 3.847 7.692 15.958", "Si 3.847 9.617 17.319", "Si 5.462 5.769 7.874", "Si 5.810 7.694 9.159", "Si 0.032 3.844 10.517", "Si 7.694 5.769 11.877", "Si 1.920 1.918 13.237", "Si 1.922 3.843 14.597", "Si 3.847 11.542 15.958", "Si 3.847 1.918 17.318", "H 0.140 9.620 7.670", "H 2.180 9.618 6.500", "H 0.139 1.919 7.671", "H 2.179 1.920 6.500", "H 0.139 5.769 7.670", "H 2.180 5.769 6.500", "H 6.028 9.619 6.500", "H 3.989 9.619 7.672", "H 3.989 1.919 7.672", "H 6.028 1.919 6.500", "H 6.028 5.769 6.500", "H 3.989 5.769 7.673", "Si 1.922 1.918 18.679", "Si 1.922 3.842 20.042", "Si 3.847 11.541 21.400", "Si 3.848 1.915 22.763", "Si 5.773 9.617 24.120", "Si 5.771 11.537 25.488", "Si 7.699 7.697 26.848", "Si 7.698 9.619 28.219", "Si 1.932 5.773 29.555", "Si 1.918 7.683 30.941", "Si 3.842 3.825 32.275", "Si 1.922 5.766 18.680", "Si 1.922 7.691 20.041", "Si 3.847 3.842 21.404", "Si 3.848 5.766 22.766", "Si 5.772 1.914 24.126", "Si 5.774 3.837 25.489", "Si 7.696 11.537 26.847", "Si 0.001 1.908 28.211", "Si 1.924 9.614 29.587", "Si 1.938 11.531 30.966", "Si 3.855 7.686 32.285", "Si 1.922 9.616 18.680", "Si 1.923 11.542 20.039", "Si 3.847 7.690 21.402", "Si 3.847 9.617 22.761", "Si 5.773 5.765 24.128", "Si 5.775 7.696 25.483", "Si 0.002 3.836 26.849", "Si 0.001 5.767 28.201", "Si 1.923 1.901 29.579", "Si 1.928 3.847 30.904", "Si 3.872 0.005 32.345", "Si 5.771 1.918 18.679", "Si 5.771 3.842 20.041", "Si 7.696 11.542 21.398", "Si 7.696 1.914 22.763", "Si 1.921 9.619 24.119", "Si 1.923 11.538 25.488", "Si 3.843 7.698 26.831", "Si 3.843 9.607 28.213", "Si 5.761 5.772 29.539", "Si 5.775 7.672 30.925", "Si 7.695 3.896 32.238", "Si 5.772 5.767 18.680", "Si 5.772 7.691 20.041", "Si 7.696 3.840 21.403", "Si 7.696 5.765 22.763", "Si 1.922 1.913 24.123", "Si 1.921 3.838 25.482", "Si 3.847 11.536 26.853", "Si 3.846 1.913 28.212", "Si 5.768 9.608 29.574", "Si 5.761 11.537 30.927", "Si 7.689 7.646 32.308", "Si 5.771 9.616 18.679", "Si 5.771 11.542 20.038", "Si 7.696 7.691 21.402", "Si 7.696 9.619 22.759", "Si 1.921 5.765 24.123", "Si 1.918 7.695 25.477", "Si 3.844 3.836 26.844", "Si 3.842 5.775 28.182", "Si 5.775 1.917 29.570", "Si 5.760 3.863 30.905", "Si 7.678 11.518 32.282", "Si 3.830 5.750 33.620", "Si 5.869 1.981 35.017", "Si 5.734 3.862 36.501", "Si 0.124 11.241 37.838", "Si 3.899 9.591 33.672", "Si 5.705 5.711 35.012", "Si 5.696 7.583 36.441", "Si 7.649 4.513 37.838", "Si 3.860 1.950 33.712", "Si 5.806 9.567 35.093", "Si 5.909 0.021 36.325", "Si 0.091 7.155 37.721", "Si 0.005 5.739 33.724", "Si 1.812 1.990 34.929", "Si 1.864 3.818 36.444", "Si 3.823 0.622 37.142", "Si 7.676 9.575 33.644", "Si 1.980 5.737 35.074", "Si 1.965 7.712 36.377", "Si 3.824 2.926 37.617", "Si 7.666 1.963 33.528", "Si 1.930 9.582 34.946", "Si 1.792 0.007 36.178", "Si 3.771 7.650 37.939", "Ti 1.725 3.331 39.183", "Ti 4.665 9.131 40.071", "Si 3.154 7.198 40.528", "Si 3.262 5.378 38.974", "Si 2.482 4.306 41.379", "Ti 2.464 0.499 42.938", "Ti 5.565 6.344 43.834", "Si 4.046 4.374 44.209", "Si 4.740 5.311 41.680", "Si 3.982 2.467 42.602", "Ti 5.539 0.287 39.170", "Ti 0.909 6.141 40.026", "Si 6.990 4.340 40.477", "Si 7.066 2.334 39.066", "Si 6.293 1.379 41.383", "Ti 6.310 9.157 42.975", "Ti 1.717 3.456 43.843", "Si 0.180 1.515 44.238", "Si 0.859 2.430 41.706", "Si 0.127 11.156 42.688", "Ti 1.539 9.011 39.182", "Ti 4.736 3.364 40.068", "Si 3.208 1.419 40.447", "Si 3.116 11.001 39.068", "Si 2.390 10.050 41.391", "Ti 2.454 6.279 42.959", "Ti 5.562 0.557 43.862", "Si 4.027 10.153 44.234", "Si 4.690 11.066 41.708", "Si 3.981 8.251 42.633", "Ti 5.570 6.324 39.160", "Ti 0.888 0.459 40.163", "Si 7.080 10.033 40.670", "Si 6.706 9.175 38.554", "Si 6.286 7.250 41.322", "Ti 6.304 3.389 42.945", "Ti 1.711 9.206 43.854", "Si 0.184 7.255 44.225", "Si 0.868 8.129 41.669", "Si 0.132 5.358 42.611", "Si 3.283 1.521 45.115", "Ti 3.290 9.270 46.703", "Ti 6.403 3.544 47.595", "Si 4.872 1.588 47.964", "Si 5.558 2.528 45.438", "Si 4.819 11.232 46.355", "Si 4.126 10.286 48.872", "Ti 4.119 6.479 50.450", "Ti 7.243 0.750 51.350", "Si 5.714 10.343 51.711", "Si 6.411 11.287 49.181", "Si 5.654 8.439 50.104", "Si 4.971 7.536 52.580", "Ti 4.974 3.731 54.163", "Si 7.246 8.537 52.907", "Si 6.501 5.692 53.809", "Si 7.137 10.178 45.141", "Ti 7.141 6.381 46.703", "Ti 2.553 0.657 47.596", "Si 1.024 10.248 47.968", "Si 1.709 11.179 45.443", "Si 0.969 8.343 46.348", "Si 0.275 7.399 48.870", "Ti 0.271 3.592 50.449", "Ti 3.393 9.412 51.350", "Si 1.865 7.455 51.710", "Si 2.560 8.399 49.181", "Si 1.805 5.549 50.106", "Si 1.121 4.649 52.580", "Ti 1.124 0.843 54.163", "Si 3.396 5.649 52.907", "Si 2.651 2.805 53.809", "Si 3.284 7.298 45.125", "Ti 3.294 3.498 46.695", "Ti 6.403 9.315 47.602", "Si 4.873 7.357 47.967", "Si 5.558 8.289 45.449", "Si 4.818 5.463 46.340", "Si 4.127 4.511 48.867", "Ti 4.120 0.705 50.452", "Ti 7.243 6.523 51.352", "Si 5.715 4.566 51.711", "Si 6.410 5.513 49.181", "Si 5.655 2.664 50.102", "Si 4.971 1.762 52.580", "Ti 4.974 9.505 54.163", "Si 7.246 2.762 52.907", "Si 6.501 11.466 53.809", "Si 7.133 4.417 45.113", "Ti 7.140 0.613 46.700", "Ti 2.555 6.428 47.599", "Si 1.020 4.477 47.970", "Si 1.712 5.407 45.443", "Si 0.973 2.573 46.355", "Si 0.277 1.624 48.869", "Ti 0.271 9.368 50.449", "Ti 3.395 3.637 51.348", "Si 1.866 1.680 51.710", "Si 2.560 2.625 49.179", "Si 1.805 11.325 50.103", "Si 1.121 10.423 52.580", "Ti 1.124 6.618 54.163", "Si 3.396 11.424 52.907", "Si 2.651 8.579 53.809"], "doped": ["Si 1.613 9.619 7.766", "Si 1.961 11.544 9.052", "Si 3.881 7.695 10.413", "Si 3.843 9.620 11.775", "Si 5.768 5.771 13.136", "Si 5.770 7.696 14.499", "Si 7.695 3.847 15.862", "Si 7.694 5.772 17.225", "Si 1.613 1.920 7.766", "Si 1.961 3.844 9.052", "Si 3.881 11.544 10.413", "Si 3.844 1.921 11.775", "Si 5.768 9.620 13.137", "Si 5.770 11.545 14.499", "Si 7.695 7.696 15.862", "Si 7.694 9.621 17.225", "Si 1.613 5.769 7.766", "Si 1.961 7.694 9.052", "Si 3.881 3.845 10.413", "Si 3.844 5.770 11.774", "Si 5.768 1.921 13.137", "Si 5.770 3.846 14.499", "Si 7.695 11.546 15.862", "Si 7.694 1.922 17.225", "Si 5.462 9.619 7.767", "Si 5.810 11.544 9.052", "Si 0.031 7.695 10.413", "Si 7.693 9.620 11.774", "Si 1.918 5.771 13.136", "Si 1.920 7.695 14.499", "Si 3.845 3.847 15.862", "Si 3.844 5.772 17.225", "Si 5.462 1.920 7.767", "Si 5.811 3.844 9.052", "Si 0.031 11.544 10.413", "Si 7.693 1.920 11.775", "Si 1.918 9.620 13.137", "Si 1.920 11.545 14.499", "Si 3.845 7.696 15.862", "Si 3.844 9.621 17.225", "Si 5.462 5.769 7.767", "Si 5.810 7.694 9.052", "Si 0.032 3.845 10.413", "Si 7.693 5.770 11.774", "Si 1.919 1.921 13.137", "Si 1.920 3.846 14.499", "Si 3.845 11.545 15.862", "Si 3.844 1.922 17.224", "H 0.140 9.620 7.563", "H 2.180 9.619 6.393", "H 0.139 1.919 7.564", "H 2.179 1.920 6.393", "H 0.139 5.769 7.563", "H 2.180 5.769 6.393", "H 6.028 9.619 6.393", "H 3.989 9.619 7.565", "H 3.989 1.920 7.565", "H 6.028 1.920 6.393", "H 6.028 5.769 6.393", "H 3.989 5.769 7.566", "Si 1.920 1.923 18.587", "Si 1.919 3.847 19.951", "Si 3.843 11.547 21.313", "Si 3.842 1.923 22.676", "Si 5.768 9.625 24.038", "Si 5.765 11.549 25.402", "Si 7.690 7.702 26.768", "Si 7.685 9.630 28.131", "Si 1.924 5.779 29.480", "Si 1.910 7.707 30.840", "Si 3.838 3.836 32.220", "Si 1.919 5.772 18.588", "Si 1.919 7.697 19.952", "Si 3.843 3.848 21.314", "Si 3.843 5.772 22.679", "Si 5.767 1.923 24.038", "Si 5.768 3.845 25.406", "Si 7.689 11.550 26.765", "Si -0.006 1.919 28.137", "Si 1.916 9.628 29.484", "Si 1.928 11.532 30.875", "Si 3.832 7.709 32.195", "Si 1.919 9.621 18.588", "Si 1.919 11.547 19.950", "Si 3.843 7.697 21.315", "Si 3.842 9.623 22.676", "Si 5.769 5.771 24.042", "Si 5.769 7.700 25.399", "Si -0.005 3.844 26.769", "Si -0.008 5.773 28.126", "Si 1.917 1.914 29.506", "Si 1.924 3.858 30.843", "Si 3.850 0.007 32.265", "Si 5.768 1.923 18.587", "Si 5.768 3.847 19.951", "Si 7.692 11.548 21.311", "Si 7.692 1.922 22.676", "Si 1.916 9.626 24.038", "Si 1.918 11.547 25.407", "Si 3.840 7.703 26.751", "Si 3.843 9.617 28.127", "Si 5.752 5.776 29.467", "Si 5.767 7.678 30.852", "Si 7.688 3.904 32.181", "Si 5.769 5.772 18.588", "Si 5.768 7.697 19.952", "Si 7.693 3.847 21.313", "Si 7.692 5.771 22.677", "Si 1.917 1.921 24.039", "Si 1.916 3.845 25.401", "Si 3.844 11.548 26.771", "Si 3.842 1.923 28.138", "Si 5.762 9.617 29.501", "Si 5.753 11.546 30.861", "Si 7.695 7.658 32.219", "Si 5.769 9.621 18.588", "Si 5.767 11.547 19.949", "Si 7.693 7.697 21.315", "Si 7.692 9.625 22.674", "Si 1.916 5.772 24.041", "Si 1.912 7.702 25.398", "Si 3.839 3.843 26.764", "Si 3.836 5.780 28.105", "Si 5.769 1.926 29.501", "Si 5.754 3.870 30.842", "Si 7.681 11.519 32.207", "Si 3.812 5.785 33.540", "Si 5.841 1.894 34.899", "Sn 5.628 3.914 36.540", "Si 0.112 11.221 37.801", "Si 3.890 9.600 33.605", "Si 5.716 5.876 34.870", "Si 5.715 7.636 36.418", "Si 7.742 4.682 37.895", "Si 3.820 1.942 33.643", "Si 5.803 9.576 35.030", "Si 5.907 0.005 36.273", "Si 0.129 7.184 37.691", "Si 0.035 5.765 33.649", "Si 1.787 2.000 34.906", "Si 1.862 3.824 36.456", "Si 3.797 0.497 37.097", "Si 7.669 9.575 33.571", "Si 1.994 5.737 35.043", "Si 1.991 7.725 36.332", "Si 3.654 2.724 37.727", "Si 7.668 1.960 33.462", "Si 1.918 9.575 34.877", "Si 1.755 -0.012 36.114", "Si 3.786 7.650 37.909", "Ti 1.693 3.365 39.208", "Ti 4.671 9.120 40.064", "Si 3.163 7.188 40.511", "Si 3.245 5.369 38.952", "Si 2.480 4.316 41.381", "Ti 2.462 0.500 42.928", "Ti 5.563 6.342 43.825", "Si 4.044 4.371 44.202", "Si 4.741 5.304 41.669", "Si 3.979 2.466 42.584", "Ti 5.535 0.296 39.147", "Ti 0.906 6.162 40.034", "Si 6.999 4.330 40.475", "Si 7.068 2.339 39.053", "Si 6.289 1.382 41.360", "Ti 6.307 9.158 42.959", "Ti 1.714 3.454 43.833", "Si 0.179 1.512 44.229", "Si 0.859 2.428 41.687", "Si 0.123 11.159 42.673", "Ti 1.543 9.001 39.178", "Ti 4.729 3.373 40.030", "Si 3.201 1.422 40.415", "Si 3.126 10.972 39.073", "Si 2.391 10.049 41.385", "Ti 2.453 6.281 42.955", "Ti 5.560 0.560 43.849", "Si 4.028 10.154 44.225", "Si 4.690 11.065 41.694", "Si 3.980 8.249 42.621", "Ti 5.566 6.278 39.145", "Ti 0.886 0.451 40.128", "Si 7.073 10.036 40.655", "Si 6.707 9.175 38.535", "Si 6.286 7.245 41.301", "Ti 6.301 3.385 42.940", "Ti 1.710 9.207 43.847", "Si 0.180 7.255 44.218", "Si 0.864 8.136 41.665", "Si 0.127 5.359 42.606", "Si 3.282 1.523 45.105", "Ti 3.290 9.271 46.695", "Ti 6.401 3.544 47.590", "Si 4.871 1.588 47.959", "Si 5.557 2.527 45.431", "Si 4.818 11.233 46.347", "Si 4.125 10.287 48.866", "Ti 4.119 6.479 50.448", "Ti 7.242 0.751 51.347", "Si 5.713 10.343 51.710", "Si 6.410 11.287 49.177", "Si 5.653 8.440 50.100", "Si 4.971 7.536 52.580", "Ti 4.974 3.731 54.163", "Si 7.246 8.537 52.907", "Si 6.501 5.692 53.809", "Si 7.136 10.177 45.130", "Ti 7.140 6.382 46.697", "Ti 2.552 0.658 47.589", "Si 1.023 10.249 47.963", "Si 1.710 11.181 45.433", "Si 0.967 8.345 46.342", "Si 0.274 7.401 48.865", "Ti 0.271 3.592 50.446", "Ti 3.393 9.412 51.348", "Si 1.865 7.456 51.709", "Si 2.559 8.399 49.177", "Si 1.804 5.550 50.103", "Si 1.121 4.649 52.580", "Ti 1.124 0.843 54.163", "Si 3.396 5.649 52.907", "Si 2.651 2.805 53.809", "Si 3.283 7.297 45.119", "Ti 3.294 3.497 46.691", "Ti 6.401 9.317 47.595", "Si 4.873 7.358 47.961", "Si 5.556 8.289 45.441", "Si 4.816 5.462 46.333", "Si 4.126 4.512 48.863", "Ti 4.120 0.705 50.449", "Ti 7.242 6.525 51.349", "Si 5.715 4.567 51.710", "Si 6.409 5.513 49.178", "Si 5.654 2.665 50.099", "Si 4.971 1.762 52.580", "Ti 4.974 9.505 54.163", "Si 7.246 2.762 52.907", "Si 6.501 11.466 53.809", "Si 7.129 4.417 45.106", "Ti 7.140 0.613 46.693", "Ti 2.554 6.428 47.593", "Si 1.019 4.477 47.966", "Si 1.710 5.406 45.437", "Si 0.972 2.574 46.347", "Si 0.277 1.625 48.863", "Ti 0.271 9.368 50.446", "Ti 3.394 3.637 51.346", "Si 1.867 1.679 51.709", "Si 2.560 2.624 49.176", "Si 1.805 11.326 50.100", "Si 1.121 10.423 52.580", "Ti 1.124 6.618 54.163", "Si 3.396 11.424 52.907", "Si 2.651 8.579 53.809"]}, "run_times": ["r²SCAN relaxation in our DFT code, 22 runs (254 to 255 atoms): 314 to 545 s each on 16 vCPUs (AMD EPYC).", "search of the dopant's sites with the learned potential PET-MAD (254 atoms): 1,551 s on 16 vCPUs (AMD EPYC).", "r²SCAN single point in our DFT code, 18 runs (2 to 254 atoms): 3 to 870 s each on 16 vCPUs (AMD EPYC).", "r²SCAN single point in our DFT code, 13 runs (254 to 508 atoms): 406 to 927 s each on 32 vCPUs (AMD EPYC).", "HSE06 single point in our DFT code, 12 runs (254 atoms): 153 to 513 s each on 32 vCPUs (AMD EPYC).", "r²SCAN relaxation in our DFT code, 4 runs (508 atoms): 733 to 889 s each on 32 vCPUs (AMD EPYC).", "r²SCAN band edges of a bulk crystal in our DFT code, 2 runs (2 atoms): 5 s each on 16 vCPUs (AMD EPYC).", "HSE06 band edges of a bulk crystal in our DFT code (2 atoms): 7 s on 16 vCPUs (AMD EPYC)."]}